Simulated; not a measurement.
{"film": "Cu", "face": "Cu(111)", "precursor": "Cu(P(CH3)3)(acac)", "co_reactants": ["N2O"], "abbreviations": {"Hacac": "acetylacetone (enol), C5H8O2", "acac": "acetylacetonate, C5H7O2"}, "about": "A calculated cycle of thermal atomic layer deposition (ALD), in growth on one face of the film itself, so it says nothing of nucleation on another material. Its values are calculated, and use a measurement only where they say so. The precursor and the process may never have been tried, and volatility wasn't calculated. * marks an adsorbed species, (g) a gas and (s) a solid. Formulas show which atoms are joined, and no multiple bonds.", "caveat": "In rev-vdW-DF2's tests of this slab with Cl, CO and an adatom, a finer k-mesh than the energies' moved an energy of adsorption by up to 0.02 eV (1.4%), a wider cell (where the site was the same) by 0.03 eV (2.2%), and more held layers by 0.04 eV (3.0%), where the percentages are of those energies' mean size.", "series": ["Thermal ALD on Cu(111) with N2O, in which the metal's precursor changes", "Thermal ALD on Cu(111) from Cu(P(CH3)3)(acac), in which the co-reactant changes", "Thermal ALD from Cu(P(CH3)3)(acac) and N2O, in which the film or its face changes"], "conditions": "Cu(P(CH3)3)(acac) at 10 Pa for 2 s, then N2O at 100 Pa for 10 s, each followed by 5 s in vacuum.", "method": {"slab": "The slab was cut from the crystal at rev-vdW-DF2's lattice (a = 3.608 Å), and is 6.2 Å thick, with its lowest 50% of atoms held.", "dft": "Plane-wave PAW DFT in our DFT code. Each adsorbed fragment and each step was calculated alone on a slab about 11 to 14 Å wide. Learned potentials proposed poses and paths, and rev-vdW-DF2 gave the structures and the adsorbates' harmonic vibrations. r²SCAN+rVV10, optB88-vdW and RPBE are single points on those. optB88-vdW is close kin to rev-vdW-DF2, so their agreement shows little. RPBE has no dispersion, and can leave a molecule unbound on those structures, which acts as a false barrier to its landing, so its kinetics means little for bulky precursors.", "network": "The steps were listed by rule: the loss of each ligand, the scissions of small fragments, chosen transfers of H and of ligands, and the ways to volatile products. A step outside that list may be faster. A metal complex or silane that any of our cycles doses is taken only in the pose in which it lands, even where a step makes it on the face. Some have a form that is lower by 0.2 to about 2 eV, so such a step can be far too slow. A larger ligand breaks down only by the one or two routes that a rough search with the learned potential PET-MAD found easiest, and takes H in one order. That choice matters: for one Ru precursor, adding other cycles' carbon fragments cut the growth 7 to 600 times, and the precursor's own deposition thousands of times.", "rates": "Harmonic transition-state theory, on the adsorbates' own modes less a saddle's lowest, with those under 50 cm⁻¹ raised to that, and ideal gases with their full entropy. There's no tunnelling, and equivalent paths count once. Diffusion and a molecule's landing in its adsorbed state are assumed to have no barrier. An atom joins or leaves a solid, with no barrier, as a bare adatom. On a flat face a lone one usually lies well above the solid, so the last ligand may leave more easily at a real step or island. A metal atom can also do so with one of the face's O, as at a kink, and in a further run with one halogen. Either can give etching, which may or may not be real. Where DFT's layers of a compound film's own elements, or of Al or Zn, gather into islands, atoms also pass straight between those and the solids, which can speed etching as well as growth, though a step's values are a lone adatom's. Other atoms first have to leave theirs.", "simulation": "Our own mean-field rate equations, with 15 sites a nm² and nothing fitted to measurements, ran from the clean face for up to 100 cycles. Residues can go on building up for thousands, so even a growth that isn't marked as still changing may later fall, or stop. By-products never return, one with a metal, Si or B but no C or H leaves no faster than its vapour pressure in that functional allows (where it isn't also a reactant, and the calculated solids and 100 Pa of O2 can make it up; RPBE's is often many powers of ten above the others', and can give false etching), and the face keeps its structure. In a cycle, residues stay on top and block the face, and a solid that their chemical potentials favour is only noted. The precursor was also run by itself, on the steps that all its cycles on this face share, and once more with its metal's carbides, nitrides, oxides and phosphides free to grow and one atomic layer of the film within reach. Any carbon of its own can also become graphite, with no barrier, in a third such run, and in no other. In those three its own O, and its N except on a nitride, are crowded as its other fragments are. No other solid has a surface of its own, so the model can miss the growth of an oxide that ends a real window. The cycles ended sooner only where they repeated exactly, or were very slow to integrate. Any others are marked as still changing if their deposit varied by over 5% plus 0.005 atoms a nm² in the last 30, unless they swing. A swing's mean can depend on the time steps. Bare foreign adatoms that are under 1e-20 a site name no solid, unless the face also holds islands of them, or bare carbon chains.", "crowding": "A fragment's binding weakens as in DFT's layers of it, or of one with the same two or more atoms other than H, and steeply beyond the densest, which a small cell can make too sharp for a large ligand. Any other, and NH3, is raised by the layer's spreading pressure times its van der Waals footprint, and if it's volatile by at most its binding. Any attraction in DFT's layers is left out, unless single atoms gather into islands. A gas with a calculated vapour pressure counts as volatile above 1e-4 Pa, a sharp switch that can itself start or stop the growth. Only this cycle's own layers lend their curves, so another cycle on this face may crowd the same fragment differently. A molecule that may lie on top of the layer takes almost no room, so one that evaporates slowly can pile up past a layer. A metal complex's saddle is raised as its reactants are, and any other by the mean of its two sides. There are no hydrogen bonds between unlike species, so NH3 and H2O are hindered too much. In 5678 of our rev-vdW-DF2 calculations of a fragment or a saddle in a layer of another, made after this rule was chosen, the mean rise was 0.52 eV, and 0.80 eV by this rule, whose mean error was 0.50 eV (77% of the rises' mean size). 40% of those layers were of O, CO, Cl or F, and 75% on pure metals. A full layer can jam, since a step's products need their whole size in it, which can give a false lack of growth. Growth can be very sensitive to those sizes: making one residue 7% smaller cut one cycle's a hundredfold, and giving fragments that differ only in H their own sizes, in place of one, moved some onsets by over 200 K, in several functionals alike. The model also assumes that H crowds only H, that bare metal atoms crowd only each other, that a co-reactant's own O, N, halogen, Si, B, Al or Zn species crowd only each other (but for O beside a halide or oxide precursor), and that all the rest crowd each other. In DFT's layers those groups do crowd each other. The assumption stands in for a real layer's defects and for reactions on top of it, so the groups' amounts can add up to more than a real face holds. One further run has a single group. Where a layer was calculated in two cells, and its lone fragment binds more strongly in the wider one than in the narrower, that gain is left out, as is any smaller repulsion."}, "checks_against_measurements": ["This model missed our pass mark against published processes (70% of each outcome right, and temperatures within 50 K, better than guessing their median and 75% in order). So did an earlier version, whose cases guided its changes. It ran at its own doses, on flat faces, and is fitted to no case, but wasn't built blind to any. Growth counted, self-limited or not, at any temperature that the paper tried, unless one foreign solid stayed favoured. The figures are rev-vdW-DF2's. Its new cases are too few for a pass. Of 6 processes that grew the metal, it grew it in 3, but all of those are just old cases with one more dose. In 6 that grew an oxide or a nitride, it grew no metal, but nothing else either. For 7 precursors, its temperatures of decomposition were a mean 219 K from the published ones (42% of the absolute temperature; +162 K with its sign), or 120 K (23%; +40 K) if their carbon can become graphite, against 85 K for guessing their median. Many of the published ones are only upper bounds, and one is disputed. On the old cases, which are no test of the changes, it grew the metal in 19 of the 24 that did (RPBE in 4, and rev-vdW-DF2 in 2 if every adsorbate crowds every other), and wrongly in 3 of the 11 that didn't. It was off by 78 K (16%; +58 K) in 18 lowest reported temperatures of growth, against 47 K for guessing, and by 267 K (50%; +255 K) in 8 of decomposition, or 126 K (24%; +37 K) with graphite, against 86 K. Temperatures outside 50 to 650 °C count as those ends, and without graphite 9 of the 15 precursors didn't decompose below 650 °C. Most of the processes that grew the metal burn the ligands of Ru, Rh or Ir, and none confirms the model's growth from a chloride, or of a silicide or an aluminide.", "The model also missed our pass mark on published processes for Co, Cu, Ni, Pt, W and four nitrides, with no silicide or aluminide among them. They were listed beforehand, but the model was then changed after runs on closely related cycles, and a few weren't calculated. In rev-vdW-DF2 it grew the metal in 13 of 15 that did (7 if every adsorbate crowds every other, and 4 in RPBE), though two of those were only a Cu precursor's own decomposition. The count stayed at 13 until more of nitrogen's steps were added, which made it 14, but that came after these results had been seen, so the gain is no test. It grew the metal in just 2 of 12 more that had been set aside as poorer tests. It grew a conducting nitride in 2 of 10 that did, and only from 450 °C. Of 28 that gave an oxide, another nitride or nothing, it wrongly grew the conductor in 11 (4 with that crowding), and nothing in 14. With O₂ or O₃ as the only co-reactant, all 12 processes of Co, Cu, Ni and W really gave oxides, but it gave the metal in 7. It was off by a mean 122 K (23% of the absolute temperature; +89 K with its sign) in 11 lowest reported temperatures of growth, most of all on the nitrides, against 79 K for guessing their median. In 11 temperatures of decomposition, many only bounds and none on Cu or Ni, it was off by 264 K (51%; +264 K), or 135 K (26%; +84 K) with graphite, against 66 K. Those figures count as 650 °C the 2 that didn't grow below that, and the 7 that didn't decompose (1 with graphite).", "Against the tabulated enthalpies of 26 whole reactions of 12 precursors (halides, carbonyls and RuO₄), for each molecule of precursor, the mean absolute error was 1.57 eV (47% of the mean size) in rev-vdW-DF2, 1.59 (47%) in r²SCAN+rVV10, 1.94 (57%) in optB88-vdW and 1.76 (52%) in RPBE. Every one was too far uphill in every method, so the methods' spread doesn't show this error. VASP repeated three of them in all but RPBE, and was a further 0.05 to 0.36 eV uphill (2% to 13% of the error). In rev-vdW-DF2, 93 differences between them of over 0.3 eV (5.1 on average) were 15% off, and 95% had the right sign. So rev-vdW-DF2 missed our pass mark (0.5 eV and 15%). For 3 that burn two precursors' ligands, the mean absolute error was 5.53 eV (8.9% of the mean size) in rev-vdW-DF2, 4.46 (7.1%) in r²SCAN+rVV10, 5.67 (9.1%) in optB88-vdW and 4.88 (7.8%) in RPBE. So rev-vdW-DF2 missed our pass mark (the same).", "Against 15 barriers of small molecules on Ru, Rh, Ir and NiAl, derived from measurements (three are those of functionals that match molecular beams, one of them RPBE), the mean absolute error was 0.41 eV (46% of the mean size) in rev-vdW-DF2, 0.50 (55%) in r²SCAN+rVV10, 0.35 (39%) in optB88-vdW and 0.16 (18%) in RPBE. On average rev-vdW-DF2 put the 7 from the gas 0.56 eV (77%) too low, the 5 splittings on the surface 0.29 eV (31%) too low and the 3 recombinations 0.28 eV (22%) too high. In rev-vdW-DF2, 29 differences between them of over 0.2 eV (0.87 on average) were 58% off, and 86% had the right sign. So rev-vdW-DF2 missed our pass mark (0.2 eV and 25%, with differences under 50% off and 85% right in sign). RPBE met it. Trends between faces are barely tested. No measured case had a halogen, a precursor or a large ligand, or was on Mo or a silicide.", "Against 9 binding energies of H, O and small molecules on Ru, Rh and Ir, derived from measurements, the mean absolute error was 0.33 eV (29% of the mean size) in rev-vdW-DF2, 0.49 (43%) in r²SCAN+rVV10, 0.33 (29%) in optB88-vdW and 0.29 (25%) in RPBE. In rev-vdW-DF2, all of them were too strong. RPBE's error is mostly that of NH₃ and two alkanes, which it binds too weakly or not at all. In rev-vdW-DF2, 7 differences between them of over 0.2 eV (0.61 on average) were 25% off, and 100% had the right sign. So rev-vdW-DF2 missed our pass mark (0.2 eV and 25%, with differences under 50% off and 85% right in sign). Trends between faces are barely tested. No measured case had a halogen, a precursor or a large ligand, or was on Mo or a compound."], "this_network": {"fragments": 100, "steps": {"with a saddle": 173, "with no saddle on their lowest proposed path": 1, "with an estimated top": 2}, "layers": 19}, "how_steps_are_given": "Each functional's list is the reaction energy and the barrier (electronic, in eV), and log10 of the rate constant per second at 200, 300 and 400 °C. All are for the bare face, and count from reactants that lie apart, so crowding changes them. A rate is the constant times each reactant's coverage, and a landing's is for one site at its dose's pressure. The bonds and the prefactor are rev-vdW-DF2's, and the prefactor goes with the electronic barrier at 300 °C. The lists of fastest steps rank only scissions, chosen transfers and desorption, and not additions or most other reverse steps, which may be faster.", "cycle": {"simulation": "rev-vdW-DF2's at 200 °C", "outcome": "self-limited growth, with solid C favoured", "its last cycle's balance for each Cu atom, to two figures, without traces but with side reactions, which an endless supply of gas can make huge": "1.9 Cu(P(CH3)3)(acac)(g) + 0.33 N2O(g) → Cu(s) + 0.89 Cu(acac)2(g) + 0.094 CH3C(O)CHCO(g) + 1.9 P(CH3)3(g) + 0.11 CO(g) + 0.33 N2(g) + 0.18 H2O(g)", "route": "One closed route along that cycle's net flows, for one unit of Cu. Others run beside it, so its net reaction needn't be the balance. On balance this route takes up no N2O.", "net": {"reaction": "2 Cu(P(CH3)3)(acac)(g) → Cu(s) + Cu(acac)2(g) + 2 P(CH3)3(g)", "electronic energy, and free energy at 200, 300 and 400 °C with each gas at 1 bar, in eV": {"rev-vdW-DF2": [0.54, -0.07, -0.18, -0.28], "r²SCAN+rVV10": [0.28, -0.33, -0.44, -0.55], "optB88-vdW": [0.55, -0.06, -0.17, -0.28], "RPBE": [0.63, 0.02, -0.09, -0.19]}, "agreement": "The functionals agree on the sign at 300 °C, where they differ by up to 0.35 eV, or 159% of its mean size.", "by_other_methods": {"about": "Enthalpy at 298 K, partly from measurement. The gases and the solid's free atoms are in each method, in Gaussians, with rev-vdW-DF2's vibrations. The atoms condense by their elements' measured enthalpies of sublimation (CRC Handbook, 2000), and a compound forms from its elements in rev-vdW-DF2. It has no spin–orbit coupling, whose lowering of a heavy atom would put deposition further downhill. No rate or simulation uses it. Against the tabulated enthalpies of 12 reductions of gaseous halides and oxides by H₂, the mean absolute error was 0.46 eV (20% of the mean size) in ωB97M-V, 0.55 (23%) in ωB97M(2) and 0.35 (15%) in CCSD(T). So ωB97M-V missed our pass mark (0.5 eV and 15%). On the 26 reactions by which the slabs' methods were checked, the mean absolute error was 0.72 eV (21% of the mean size) in ωB97M-V, 0.85 (25%) in ωB97M(2) and 0.32 (9.4%) in CCSD(T). On the 3 that burn ligands, the mean absolute error was 1.68 eV (2.7% of the mean size) in ωB97M-V, 1.68 (2.7%) in ωB97M(2) and 0.32 (2.1%) in CCSD(T) (on the 1 that gave a value). No scored case had Rh or Ir.", "enthalpy_at_25_°C_eV": {"ωB97M-V": 0.35, "ωB97M(2)": 1.18}}}, "doses": [{"dose": "Cu(P(CH3)3)(acac)", "sum": "2 Cu(P(CH3)3)(acac)(g) → Cu(s) + Cu(acac)2(g) + 2 P(CH3)3(g)", "steps": [{"step": "Cu(P(CH3)3)(acac)(g) → Cu(P(CH3)3)(acac)*", "times": "2", "rev-vdW-DF2": [-1.8, 0.0, 3.7, 3.7, 3.6], "r²SCAN+rVV10": [-2.34, 0.0, 3.7, 3.7, 3.6], "optB88-vdW": [-2.01, 0.0, 3.7, 3.7, 3.6], "RPBE": [0.26, 0.26, -4.7, -4.1, -3.6]}, {"step": "Cu(P(CH3)3)(acac)* → Cu(acac)* + P(CH3)3*", "times": "2", "rev-vdW-DF2": [-0.07, 0.37, 8.0, 8.7, 9.2], "r²SCAN+rVV10": [-0.1, 0.32, 8.6, 9.2, 9.6], "optB88-vdW": [0.0, 0.39, 7.8, 8.6, 9.1], "RPBE": [-0.36, 0.61, 5.4, 6.6, 7.4], "bonds_at_the_saddle": "Cu–P 2.53 Å", "log10_prefactor": 12.0}, {"step": "Cu(acac)* → Cu* + acac*", "rev-vdW-DF2": [0.57, 0.67, 5.7, 7.0, 7.8], "r²SCAN+rVV10": [0.52, 0.65, 5.9, 7.1, 7.9], "optB88-vdW": [0.53, 0.62, 6.3, 7.4, 8.2], "RPBE": [0.96, 1.08, 1.3, 3.3, 4.7], "bonds_at_the_saddle": "Cu–O 2.54 Å", "log10_prefactor": 12.8}, {"step": "Cu(acac)* + acac* → Cu(acac)2*", "rev-vdW-DF2": [0.04, 0.14, 10.9, 11.1, 11.3], "r²SCAN+rVV10": [0.05, 0.14, 10.8, 11.1, 11.3], "optB88-vdW": [-0.02, 0.09, 11.4, 11.6, 11.7], "RPBE": [0.54, 0.54, 7.2, 8.2, 9.0], "bonds_at_the_saddle": "Cu–O 2.41 Å", "log10_prefactor": 12.4}, {"step": "Cu(acac)2* → Cu(acac)2(g)", "rev-vdW-DF2": [1.55, 1.55, 1.6, 4.4, 6.4], "r²SCAN+rVV10": [2.0, 2.0, -3.2, 0.4, 2.9], "optB88-vdW": [1.8, 1.8, -1.0, 2.2, 4.5], "RPBE": [-0.94, 0.0, 13.0, 13.1, 13.1], "log10_prefactor": 18.0}, {"step": "P(CH3)3* → P(CH3)3(g)", "times": "2", "rev-vdW-DF2": [1.46, 1.46, 1.7, 4.2, 6.0], "r²SCAN+rVV10": [1.77, 1.77, -1.5, 1.5, 3.7], "optB88-vdW": [1.51, 1.51, 1.2, 3.8, 5.6], "RPBE": [0.48, 0.48, 12.2, 12.8, 13.1], "log10_prefactor": 17.1}, {"step": "Cu* → Cu(s)", "reaction_energy_eV": {"rev-vdW-DF2": -0.81, "r²SCAN+rVV10": -0.97, "optB88-vdW": -0.76, "RPBE": -0.7}}]}]}, "competing_reactions": {"fastest_steps_of_each_reactant_and_ligand": {"Cu(P(CH3)3)(acac)*": [{"step": "Cu(P(CH3)3)(acac)* → Cu(P(CH3)3)* + acac*", "rev-vdW-DF2": [0.33, 0.37, 9.1, 9.7, 10.2], "r²SCAN+rVV10": [0.28, 0.33, 9.5, 10.1, 10.5], "optB88-vdW": [0.36, 0.37, 9.0, 9.7, 10.2], "RPBE": [0.06, 0.37, 9.0, 9.7, 10.2], "bonds_at_the_saddle": "Cu–O 2.34 Å", "log10_prefactor": 13.0}, {"step": "Cu(P(CH3)3)(acac)* + O* → Cu(CH3C(O)CHC(CH2)O)(P(CH3)3)* + OH*", "rev-vdW-DF2": [-0.23, 0.44, 8.8, 9.3, 9.7], "r²SCAN+rVV10": [-0.44, 0.42, 8.9, 9.5, 9.9], "optB88-vdW": [-0.15, 0.49, 8.2, 8.9, 9.4], "RPBE": [0.11, 0.65, 6.5, 7.4, 8.1], "bonds_at_the_saddle": "C–H 1.42 Å, H–O 1.20 Å", "log10_prefactor": 13.2}, {"step": "Cu(P(CH3)3)(acac)* → Cu(acac)* + P(CH3)3*", "values": "as above"}, {"step": "Cu(P(CH3)3)(acac)* → Cu(P(CH3)3)(acac)(g)", "rev-vdW-DF2": [1.8, 1.8, -0.5, 2.7, 4.9], "r²SCAN+rVV10": [2.34, 2.34, -6.2, -2.0, 1.0], "optB88-vdW": [2.01, 2.01, -2.7, 0.9, 3.4], "RPBE": [-0.26, 0.0, 13.0, 13.1, 13.1], "log10_prefactor": 18.6}], "N2O*": [{"step": "N2O* → N2O(g)", "rev-vdW-DF2": [0.15, 0.15, 12.8, 12.9, 13.0], "r²SCAN+rVV10": [0.22, 0.22, 12.1, 12.3, 12.5], "optB88-vdW": [0.2, 0.2, 12.3, 12.5, 12.6], "RPBE": [-0.1, 0.0, 13.0, 13.1, 13.1], "log10_prefactor": 14.3}, {"step": "N2O* → N2* + O*", "rev-vdW-DF2": [-1.95, 0.28, 8.3, 8.7, 9.0], "r²SCAN+rVV10": [-2.28, 0.14, 9.8, 10.0, 10.1], "optB88-vdW": [-2.05, 0.26, 8.5, 8.9, 9.2], "RPBE": [-1.7, 0.76, 3.2, 4.5, 5.4], "bonds_at_the_saddle": "N–O 1.31 Å", "log10_prefactor": 11.2}, {"step": "N2O* → NO* + N*", "rev-vdW-DF2": [0.86, 1.39, -3.2, -0.8, 0.9], "r²SCAN+rVV10": [0.58, 1.24, -1.7, 0.4, 2.0], "optB88-vdW": [0.89, 1.41, -3.4, -1.0, 0.8], "RPBE": [1.51, 1.96, -9.3, -5.8, -3.4], "bonds_at_the_saddle": "N–N 2.27 Å", "log10_prefactor": 11.4}], "acac*": [{"step": "acac* + O* → CH3C(O)CHC(CH2)O* + OH*", "rev-vdW-DF2": [-0.13, 0.46, 8.0, 8.6, 9.1], "r²SCAN+rVV10": [-0.33, 0.42, 8.5, 9.0, 9.4], "optB88-vdW": [-0.01, 0.51, 7.5, 8.2, 8.7], "RPBE": [0.37, 0.72, 5.2, 6.3, 7.1], "bonds_at_the_saddle": "C–H 1.44 Å, H–O 1.20 Å", "log10_prefactor": 12.7}, {"step": "acac* → CH3C(O)CHC(CH2)O* + H*", "rev-vdW-DF2": [0.44, 1.16, 1.4, 3.2, 4.5], "r²SCAN+rVV10": [0.18, 1.05, 2.5, 4.1, 5.3], "optB88-vdW": [0.57, 1.29, -0.1, 2.0, 3.5], "RPBE": [0.95, 1.57, -3.0, -0.4, 1.4], "bonds_at_the_saddle": "C–H 1.68 Å", "log10_prefactor": 13.4}, {"step": "acac* → CH3C(CH)O* + CH3CO*", "rev-vdW-DF2": [1.1, 1.28, -0.8, 1.4, 3.1], "r²SCAN+rVV10": [1.03, 1.26, -0.6, 1.6, 3.2], "optB88-vdW": [1.2, 1.38, -1.9, 0.6, 2.3], "RPBE": [1.09, 1.5, -3.2, -0.5, 1.4], "bonds_at_the_saddle": "C–C 2.19 Å", "log10_prefactor": 12.7}], "P(CH3)3*": [{"step": "P(CH3)3* → P(CH3)3(g)", "values": "as above"}, {"step": "P(CH3)3* → P(CH3)2* + CH3*", "rev-vdW-DF2": [0.85, 1.66, -4.4, -1.4, 0.7], "r²SCAN+rVV10": [0.63, 1.66, -4.4, -1.4, 0.8], "optB88-vdW": [0.95, 1.71, -4.9, -1.8, 0.4], "RPBE": [1.01, 1.84, -6.2, -2.9, -0.5], "bonds_at_the_saddle": "C–P 2.58 Å", "log10_prefactor": 13.3}]}, "the_precursor_alone": {"about": "One dose and purge of the precursor on the clean face at 400 °C, in rev-vdW-DF2's simulation.", "gases_given_off_less_taken_up_per_nm2": {"Cu(P(CH3)3)(acac)(g)": -88, "P(CH3)3(g)": 88, "Cu(acac)2(g)": 38, "CH2CO(g)": 6.7, "Hacac(g)": 5.1, "H2O(g)": 2.6, "CH3CCH(g)": 2.4}, "left_on_each_nm2": {"CH3C(C)O*": 2.9, "CH2CC*": 1.2, "O*": 1.1, "CH3CC*": 0.084, "CH3C(CH)O*": 0.054}, "one_of_its_routes": "Cu(P(CH3)3)(acac)(g) → 1/2 Cu(s) + 1/2 Cu(acac)2(g) + P(CH3)3(g)", "steps": [{"step": "Cu(P(CH3)3)(acac)(g) → Cu(P(CH3)3)(acac)*", "values": "as above"}, {"step": "Cu(P(CH3)3)(acac)* → Cu(acac)* + P(CH3)3*", "values": "as above"}, {"step": "Cu(acac)* → Cu* + acac*", "times": "1/2", "values": "as above"}, {"step": "Cu(acac)* + acac* → Cu(acac)2*", "times": "1/2", "values": "as above"}, {"step": "Cu(acac)2* → Cu(acac)2(g)", "times": "1/2", "values": "as above"}, {"step": "P(CH3)3* → P(CH3)3(g)", "values": "as above"}, {"step": "Cu* → Cu(s)", "times": "1/2", "values": "as above"}]}, "by_thermodynamics": {"about": "Each reactant's most favourable overall reaction by itself or with the film, whatever its rate, among the calculated solids and this network's gases, by rev-vdW-DF2's free energy at 300 °C.", "Cu(P(CH3)3)(acac)": {"reaction": "2 Cu(s) + Cu(P(CH3)3)(acac)(g) → Cu3P(s) + 3 C(s) + CO2(g) + 4 CH4(g)", "electronic energy, and free energy at 200, 300 and 400 °C with each gas at 1 bar, in eV": {"rev-vdW-DF2": [-2.34, -4.97, -5.47, -5.94], "r²SCAN+rVV10": [-2.42, -5.05, -5.55, -6.03], "optB88-vdW": [-2.23, -4.86, -5.36, -5.83], "RPBE": [-2.19, -4.82, -5.31, -5.79]}, "agreement": "The functionals agree on the sign at 300 °C, where they differ by up to 0.24 eV, or 4% of its mean size."}, "N2O": {"reaction": "2 Cu(s) + N2O(g) → Cu2O(s) + N2(g)", "electronic energy, and free energy at 200, 300 and 400 °C with each gas at 1 bar, in eV": {"rev-vdW-DF2": [-1.69, -1.74, -1.75, -1.75], "r²SCAN+rVV10": [-1.89, -1.95, -1.95, -1.96], "optB88-vdW": [-1.97, -2.03, -2.03, -2.04], "RPBE": [-1.39, -1.45, -1.45, -1.46]}, "agreement": "The functionals agree on the sign at 300 °C, where they differ by up to 0.58 eV, or 32% of its mean size."}}, "decomposition_in_the_gas": {"method": "Single points in Gaussian bases in our DFT code, on PBE0-D3(BJ) structures, for the single steps that a search with the learned potential OrbMol-v2 found likeliest. Saddles have transition-state theory's rates, and bonds that break without one a ceiling, from rejoining at every collision. The rates are for 10 Pa of the vapour in 100 Pa of N2, and are forward ones alone, so less is lost where the products rejoin. Surfaces, chains and routes of several steps aren't counted, and can be far faster. Against 5 measured rates of silanes' and aluminium alkyls' eliminations at high pressure, the rates were off by a mean factor of 18.1 in ωB97M-V, 19.8 in PBE0-D3(BJ) and 86.0 in r²SCAN-D4. As free-energy barriers, in ωB97M-V, 8 differences between them of over 0.2 eV (0.68 on average) were 29% off, and 100% had the right sign. So ωB97M-V missed our pass mark (tenfold, with differences under 50% off and 85% right in sign). No transition metal's rate was checked, nor the slowing at low pressure. These rates aren't in the simulation.", "Cu(P(CH3)3)(acac)": {"fastest_at_400_°C": "Cu(P(CH3)3)(acac) → Cu(acac) + P(CH3)3", "log10 of a ceiling on the calculated channels' forward rate per second at 200, 300 and 400 °C": {"ωB97M-V": [-0.7, 2.6, 4.8], "PBE0-D3(BJ)": [-2.0, 1.4, 3.9], "r²SCAN-D4": [-4.5, -0.6, 2.1], "ωB97M(2)": [-3.0, 0.6, 3.1], "CCSD(T)": [-1.6, 1.8, 4.1]}}, "N2O": {"fastest_at_400_°C": "N2O → N2 + O", "doubts": ["Some of these results are doubtful; see the notes after them."], "log10 of a ceiling on the calculated channels' forward rate per second at 200, 300 and 400 °C": {"ωB97M-V": [-8.2, -5.2, -3.2], "PBE0-D3(BJ)": [-12.3, -8.5, -5.9], "r²SCAN-D4": [-14.2, -10.2, -7.3], "ωB97M(2)": [-8.5, -5.5, -3.4], "CCSD(T)": [-7.4, -4.6, -2.6]}, "notes_on_the_results": {"doubts": ["The fastest channel, N2O → N2 + O, needs a change of spin, so its real rate may be lower by many powers of ten."]}}}}, "simulated_growth": {"about": "Simulated every 25 °C. Growth is the metal's atoms a nm² in the last cycle, and counts from 0.15. It's unlimited, as in chemical vapour deposition, if it's over 30 or if a dose of the precursor by itself still deposits over a quarter as much after 200 to 1,900 s of it, on the shared steps, which lack any traps or routes that this cycle's add. That deposit may then still be changing, by tenfold or more. What one reactant deposits otherwise is named at about that share, and etching is a net loss of the metal. Such rates assume an endless supply of gas. Self-limited growth needn't be saturated, since the cycle may clear the residues that stop a reactant by itself. A window is where growth is self-limited, the metal's share of the deposit is within 9 at.% of the film's, the precursor doesn't go on depositing with its residues, and no foreign solid is named. One is named only if it's favoured at the end of every dose (in unlimited growth, of the precursor's), among the elements and the incomplete set of compounds, nearly all binary, that were calculated. The face also has to hold over one atom a nm² of each of its foreign elements, even if only in whole ligands, so a solid may be favoured within a window too. Of several, the one that gains most for each of its atoms is named, though another may be more stable. Wherever growth passed those tests as self-limited, up to five cycles were also run with the precursor's dose 100 times as long, and likewise with that of any co-reactant with Al or Zn. The precursor's part of a deposit is its metal, and that co-reactant's is all the rest. Unless that part was then under 4.5 atoms a nm², or under 7.5 times the usual growth, whole runs followed with the dose 10 and 100 times as long, and one that swings gives its mean. A rise from one length to the next is steep if each usual dose's length adds over 0.15 atoms a nm², and over a quarter of the usual growth. Growth doesn't count as self-limited where that part passes 45 atoms a nm² (80 for the precursor on a metal, with a co-reactant of Si or B, or with one of Al or Zn where the precursor alone deposits under 0.15) with or after a steep rise, even if it then levels off. Where the hundredfold dose gave under 45, but over 13.5 and over 22.5 times the usual growth, a dose 1,000 times as long was run too, which counts only if its own rise is steep. All those runs start from the clean face, which a longer dose can poison sooner, so a rise can be missed. The amounts are given up to 400 °C, and not for the further runs. All four functionals put every checked deposition from a halide, a carbonyl or RuO4 too far uphill, by about half of its enthalpy's mean size, so a lack of growth, or etching, may be false even where they agree.", "doubt": "At 225 to 250 °C in r²SCAN+rVV10 the deposit rises in step with the precursor's dose, though the precursor alone deposits almost nothing. That run has only the shared steps, and may crowd the precursor's own O, N or Si differently, so either result may be false. The precursor's carbon has no sink in the model's main runs, so any that stays shuts the face, and limits the growth by assumption. A lack of deposition by the precursor alone, or a window's upper end, is therefore no sign that it's stable. In the other limit, if its carbon can also become graphite with no barrier, which may be too easy, the precursor alone first goes on depositing at 50 °C in rev-vdW-DF2. Only bare C atoms and chains become graphite, so any other fragments can jam the face, and delay that by over 100 K. Growth counts as self-limited at 175 to 200 °C in rev-vdW-DF2; 200 °C in r²SCAN+rVV10, though it's unlimited at a lower temperature. Only thresholds tell the two apart, so it may still rise in step with the dose. Near or below the simulated amounts of O*, DFT's layers rebuild the face or react, so their saturation is unsure, and a real face may go on reacting.", "rev-vdW-DF2": {"outcomes": {"50 °C": "no growth of Cu", "75 to 150 °C": "unlimited growth, with solid C favoured", "175 to 200 °C": "self-limited growth, with solid C favoured", "225 to 650 °C": "unlimited growth, with solid C favoured"}, "°C": [100, 150, 200, 250, 300, 350, 400], "Cu in a cycle": [61, 1200, 18, 5500, 1100, 610, 2300], "Cu from the precursor alone, with no sink for its carbon": [19000, 2100, 0.0054, 0, 0.014, 0.017, 0], "Cu from the precursor alone, if its residues can form solids, and its carbon graphite, with no barrier": [19000, 2100, 0.0055, 0, 0.014, 0.017, 0], "atoms a nm² in a cycle with longer doses of Cu(P(CH3)3)(acac)": {"200 °C": {"times as long": [1, 10, 100], "Cu": [18, 8.0, 13]}}, "still_changing_in_the_last_cycle": "125 to 150 and 550 to 600 °C", "earlier_cycles_that_did_grow_where_the_last_doesn't,_if_ten_or_more": {"50 °C": 20}, "C left in broken ligands by its first dose": [0.78, 3.4, 10, 17, 17, 14, 13], "at_50_°C_where_the_cycles_give_no_growth": {"left_on_each_nm2": {"CH3C(CH)O*": 5.5, "O*": 4.5}, "most_limiting_step": "Cu(P(CH3)3)(acac)* → Cu(acac)* + P(CH3)3*, in the dose and purge of Cu(P(CH3)3)(acac). Its barrier on the bare face is 0.37 eV. Made ten times faster both ways, it raises the growth a few cycles later from 0.11 to 0.86, the most of 22 tried that pile up no residue. Over the last 20 of 200 more cycles the mean growth is 0.85 with that haste, and 0.11 without."}}, "r²SCAN+rVV10": {"outcomes": {"50 °C": "no growth of Cu, with solid CuO favoured", "75 to 100 °C": "no growth of Cu, with solid C favoured", "125 to 175 °C": "unlimited growth, with solid C favoured", "200 °C": "self-limited growth, with solid C favoured", "225 to 250 °C": "growth, with solid C favoured; the deposit rises steeply with a longer dose of Cu(P(CH3)3)(acac), to several layers", "275 to 650 °C": "unlimited growth, with solid C favoured"}, "°C": [100, 150, 200, 250, 300, 350, 400], "Cu in a cycle": [0.089, 9.0, 3.8, 16, 110, 59, 230], "Cu from the precursor alone, with no sink for its carbon": [2600, 13000, 0, 0, 0, 0.0063, 0.011], "Cu from the precursor alone, if its residues can form solids, and its carbon graphite, with no barrier": [2600, 13000, 0, 0, 0, 0.01, 0.021], "atoms a nm² in a cycle with longer doses of Cu(P(CH3)3)(acac)": {"200 °C": {"times as long": [1, 10, 100], "Cu": [3.8, 22, 2.2]}, "225 °C": {"times as long": [1, 10, 100], "Cu": [4.2, 98, 1100]}, "250 °C": {"times as long": [1, 10, 100], "Cu": [16, 190, 9800]}}, "still_changing_in_the_last_cycle": "125 to 175 and 625 to 650 °C", "earlier_cycles_that_did_grow_where_the_last_doesn't,_if_ten_or_more": {"50 °C": 49, "75 °C": 11}, "C left in broken ligands by its first dose": [4.6, 7.6, 13, 12, 17, 17, 16], "at_100_°C_where_the_cycles_give_no_growth": {"left_on_each_nm2": {"O*": 5.0, "CH3C(O)O*": 3.4, "CH3C(CH)O*": 2.5, "CH2C(O)O*": 0.098}, "most_limiting_step": "CH2C(O)O* → CO2* + CH2*, in the dose and purge of N2O. Its barrier on the bare face is 1.25 eV. Made ten times faster both ways, it raises the growth a few cycles later from 0.09 to 0.21, the most of 33 tried that pile up no residue. Over the last 20 of 200 more cycles the mean growth is 0.15 with that haste, and 0.094 without."}}, "optB88-vdW": {"outcomes": {"50 °C": "unlimited growth", "75 to 650 °C": "unlimited growth, with solid C favoured"}, "°C": [100, 150, 200, 250, 300, 350, 400], "Cu in a cycle": [1800, 33000, 66000, 16000, 3100, 500, 680], "Cu from the precursor alone, with no sink for its carbon": [56000, 74000, 0.02, 0.01, 0.029, 0.029, 0], "the same if its residues can form solids": [56000, 74000, 0.025, 0.017, 0.029, 0.062, 0.11], "Cu from the precursor alone, if its residues can form solids, and its carbon graphite, with no barrier": [56000, 74000, 0.025, 0.017, 0.029, 0.062, 0.12], "still_changing_in_the_last_cycle": "150 to 175 and 600 to 625 °C", "C left in broken ligands by its first dose": [0.081, 0.45, 4.9, 16, 17, 15, 12]}, "RPBE": {"outcomes": {"50 to 650 °C": "no growth of Cu"}, "°C": [100, 150, 200, 250, 300, 350, 400], "Cu in a cycle": [0, 0, 0, 0, 0, 0, 0], "Cu from the precursor alone, with no sink for its carbon": [0, 0, 0, 0, 0, 0, 0], "Cu from the precursor alone, if its residues can form solids, and its carbon graphite, with no barrier": [0, 0, 0, 0, 0, 0, 0], "C left in broken ligands by its first dose": [0, 0, 0, 0, 0, 0, 0], "at_400_°C_where_the_cycles_give_no_growth": {"left_on_each_nm2": {"O*": 0.52}, "most_limiting_step": "The face is still slowly filling with O, of which the doses remove less than they bring."}}, "rev-vdW-DF2, if every adsorbate crowds every other": {"50 °C": "unlimited growth", "75 °C": "no growth of Cu", "100 to 325 °C": "unlimited growth, with solid C favoured", "350 °C": "no growth of Cu, with solid CuO favoured", "375 to 400 °C": "no growth of Cu, with solid Cu2O favoured", "425 °C": "growth, with solid Cu2O favoured; the deposit rises steeply with a longer dose of Cu(P(CH3)3)(acac), to several layers", "450 to 650 °C": "unlimited growth, with solid C favoured"}}, "one_simulated_cycle": {"about": "Cycle 50 of rev-vdW-DF2's simulation at 200 °C, on each nm². Only the largest amounts are given.", "doses": [{"dose": "Cu(P(CH3)3)(acac)", "gases_given_off_less_taken_up": {"Cu(P(CH3)3)(acac)(g)": -35, "P(CH3)3(g)": 35, "Cu(acac)2(g)": 16, "H2O(g)": 2.8, "CO(g)": 1.8, "CH3C(O)CHCO(g)": 1.7, "CH2CO(g)": 0.3}, "left_after_its_purge": {"CCO*": 7.6, "C2*": 1.0, "CHC*": 0.16, "CH3C(CH)O*": 0.16, "CH3CC*": 0.099}}, {"dose": "N2O", "gases_given_off_less_taken_up": {"N2O(g)": -6.1, "N2(g)": 6.1, "CO2(g)": 0.53, "H2O(g)": 0.49, "CO(g)": 0.23, "CH3C(O)CHO(g)": 0.036}, "left_after_its_purge": {"CCO*": 7.6, "O*": 4.4, "C2*": 1.1}}]}, "simulated_window_up_to_400_°C": {"rev-vdW-DF2": "none", "r²SCAN+rVV10": "none", "optB88-vdW": "none", "RPBE": "none", "agreement": "No functional has one.", "rev-vdW-DF2, if every adsorbate crowds every other": "none", "self-limited growth, without the window's other conditions": {"rev-vdW-DF2": "175 to 200 °C", "r²SCAN+rVV10": "200 °C", "optB88-vdW": "none", "RPBE": "none"}}}